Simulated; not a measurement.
{"formula": "Np6PuN12", "space_group": "R-3", "property": "magnetic ground state among collinear orders", "method": {"name": "r²SCAN", "program": "dft", "known_error": "On compounds of Ce, Yb and the actinides in our tests, it told rightly whether a magnet has a net moment or is an antiferromagnet in 29 of 41, and gave moments to 30 of 43 that have no magnetic order."}, "notes": ["The moments are spins alone, and a site's is that within a sphere whose radius is about 0.4 of its atom's shortest bond.", "A label such as N1 counts that element's sites, in the structure's order.", "The polarisation is averaged over about 0.1 eV.", "A partly filled 5f shell has several states in r²SCAN, and a calculation can end in one that is up to 0.1 eV per atom above the lowest, with another gap and another ranking of the magnetic orders. In our tests, r²SCAN's volumes for metals with moments on uranium, plutonium or americium ran from 6% too small to 15% too large.", "The moments on neptunium and plutonium are the spins alone, without the orbital moment, which opposes the spin and is usually as large or larger. The real moments on neptunium and plutonium, and their order, may be quite different, and in many such metals they vanish.", "The fillings of the 5f orbitals in these states weren't compared, so some of the difference between them may not be a coupling of the spins.", "r²SCAN can give a metal moments that are too large, or that the real one lacks, and can choose the wrong order."], "caution": "Some of these results are doubtful; see the notes after them.", "structure": {"cell": {"a": 9.953, "c": 9.125}, "sites": [["Np", "18f", 0.0456, 0.2551, 0.6588], ["Pu", "3a", 0, 0, 0], ["N", "18f", 0.0294, 0.2254, 0.3999], ["N", "18f", 0.0396, 0.2122, 0.8899]], "relaxed_in": "r²SCAN", "starting_structure": "a calculated one from the Alexandria database"}, "values": {"magnetic_order": "ferromagnetic", "kind_of_order_is_decided_in_this_method": true, "net_moment_μB_per_formula_unit": 14.0, "magnetisation_T": 0.63, "site_moments_μB": {"Np": 1.84, "Pu": 2.93, "N1": -0.23, "N2": -0.23}, "spin_polarisation_at_fermi_level_percent": 100, "whole_band_gap_of_the_insulating_spin_eV": 2.14, "list_of_orders": [{"order": "parallel spins", "energy_meV_per_magnetic_atom": 0}, {"order": "Np opposed to Pu (spins opposed in none of the Np–Np pairs at 3.58 Å and all of the Np–Pu pairs at 3.63 Å)", "energy_meV_per_magnetic_atom": 54}, {"order": "spins opposed in half of the Np–Np pairs at 3.58 Å and none of the Np–Pu pairs at 3.63 Å", "energy_meV_per_magnetic_atom": 56}, {"order": "spins opposed in all of the Np–Np pairs at 3.58 Å and all of the Np–Pu pairs at 3.63 Å", "energy_meV_per_magnetic_atom": 90}]}, "ground_state": {"method": "r²SCAN", "program": "dft", "energy_above_hull_meV_per_atom": 20}, "notes_on_the_results": {"notes": ["By their coarse meshes of k-points, the list's energies can be several meV off.", "This is the lowest state found from 11 collinear starts. The list's distances and energies, per Np or Pu atom, are from rougher runs with fewer k-points, on the structure relaxed from parallel spins. The list leaves out further states, from +74 up.", "It is a half-metal, with its gap in the minority spin. Spin–orbit coupling, which is left out, splits the 5f bands of neptunium and plutonium, and DFT can miss strong correlation in them, so the real states at the Fermi level may be quite different.", "Its bands and formation energy have no values with spin–orbit coupling, since the further runs for that didn't find the crystal's magnetic state again.", "The sizes of their spin moments in μB with the coupling, and in brackets without it, are: Np 1.69 (1.85), Pu 2.69 (0.87), N 0.20 (0.21), net 13.13 (12.00) per formula unit."]}}